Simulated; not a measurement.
{"formula": "C8H14N4S", "space_group": "P-1", "property": "electric field gradients and quadrupole couplings", "method": {"name": "r²SCAN+rVV10", "program": "dft", "known_error": "In our tests on 74 crystals, 83 quadrupole couplings of various elements lay typically 10% from the measured ones, and within 25% four times in five, though small ones can be far off."}, "notes": ["The gradients are for atoms at rest. Vzz is the tensor's principal value of largest size. A coupling is the size of eQVzz/h, for the isotope's tabulated quadrupole moment Q (Stone, IAEA, INDC(NDS)-0833, 2021). A site's number counts its element's sites in the structure's order.", "Our tests had no ²H, and no ¹⁴N in a molecule. Where water or a CH₃, NH₃ or NH₄ group turns, a measured coupling is an average, and can be far smaller.", "The remaining notes are on the crystal's structure and ground state.", "In a crystal of molecules, the gap in r²SCAN+rVV10 was typically 35 to 45% narrower than by G₀W₀ in our tests."], "caution": "Some of these results are doubtful; see the notes after them.", "values": {"sites": {"C1": {"Vzz_1e21_V_per_m2": -2.58, "asymmetry": 0.17}, "C2": {"Vzz_1e21_V_per_m2": 0.87, "asymmetry": 0.68}, "C3": {"Vzz_1e21_V_per_m2": 4.65, "asymmetry": 0.22}, "C4": {"Vzz_1e21_V_per_m2": 1.02, "asymmetry": 0.35}, "C5": {"Vzz_1e21_V_per_m2": 1.25, "asymmetry": 0.4}, "C6": {"Vzz_1e21_V_per_m2": -1.44, "asymmetry": 0.17}, "C7": {"Vzz_1e21_V_per_m2": 0.79, "asymmetry": 0.68}, "C8": {"Vzz_1e21_V_per_m2": 0.53, "asymmetry": 0.18}, "H1": {"Vzz_1e21_V_per_m2": 2.74, "asymmetry": 0.04, "isotope": "2H", "quadrupole_coupling_size_MHz": 0.19, "highest_NQR_line_MHz": 0.144}, "H2": {"Vzz_1e21_V_per_m2": 2.79, "asymmetry": 0.03, "isotope": "2H", "quadrupole_coupling_size_MHz": 0.193, "highest_NQR_line_MHz": 0.146}, "H3": {"Vzz_1e21_V_per_m2": 2.67, "asymmetry": 0.04, "isotope": "2H", "quadrupole_coupling_size_MHz": 0.184, "highest_NQR_line_MHz": 0.14}, "H4": {"Vzz_1e21_V_per_m2": 2.83, "asymmetry": 0.04, "isotope": "2H", "quadrupole_coupling_size_MHz": 0.195, "highest_NQR_line_MHz": 0.148}, "H5": {"Vzz_1e21_V_per_m2": 2.69, "asymmetry": 0.03, "isotope": "2H", "quadrupole_coupling_size_MHz": 0.186, "highest_NQR_line_MHz": 0.141}, "H6": {"Vzz_1e21_V_per_m2": 2.65, "asymmetry": 0.04, "isotope": "2H", "quadrupole_coupling_size_MHz": 0.183, "highest_NQR_line_MHz": 0.139}, "H7": {"Vzz_1e21_V_per_m2": 2.65, "asymmetry": 0.04, "isotope": "2H", "quadrupole_coupling_size_MHz": 0.183, "highest_NQR_line_MHz": 0.139}, "H8": {"Vzz_1e21_V_per_m2": 2.81, "asymmetry": 0.2, "isotope": "2H", "quadrupole_coupling_size_MHz": 0.194, "highest_NQR_line_MHz": 0.156}, "H9": {"Vzz_1e21_V_per_m2": 2.72, "asymmetry": 0.03, "isotope": "2H", "quadrupole_coupling_size_MHz": 0.188, "highest_NQR_line_MHz": 0.143}, "H10": {"Vzz_1e21_V_per_m2": 2.83, "asymmetry": 0.02, "isotope": "2H", "quadrupole_coupling_size_MHz": 0.196, "highest_NQR_line_MHz": 0.148}, "H11": {"Vzz_1e21_V_per_m2": 2.74, "asymmetry": 0.03, "isotope": "2H", "quadrupole_coupling_size_MHz": 0.189, "highest_NQR_line_MHz": 0.143}, "H12": {"Vzz_1e21_V_per_m2": 2.76, "asymmetry": 0.03, "isotope": "2H", "quadrupole_coupling_size_MHz": 0.191, "highest_NQR_line_MHz": 0.144}, "H13": {"Vzz_1e21_V_per_m2": 2.8, "asymmetry": 0.03, "isotope": "2H", "quadrupole_coupling_size_MHz": 0.194, "highest_NQR_line_MHz": 0.146}, "H14": {"Vzz_1e21_V_per_m2": 2.79, "asymmetry": 0.02, "isotope": "2H", "quadrupole_coupling_size_MHz": 0.193, "highest_NQR_line_MHz": 0.146}, "N1": {"Vzz_1e21_V_per_m2": 8.33, "asymmetry": 0.95, "Vzz_axis": "at 55° to its shortest bond (to C)", "isotope": "14N", "quadrupole_coupling_size_MHz": 4.12, "highest_NQR_line_MHz": 4.06}, "N2": {"Vzz_1e21_V_per_m2": 9.55, "asymmetry": 0.88, "Vzz_axis": "at 53° to its shortest bond (to C)", "isotope": "14N", "quadrupole_coupling_size_MHz": 4.72, "highest_NQR_line_MHz": 4.58}, "N3": {"Vzz_1e21_V_per_m2": -7.51, "asymmetry": 0.47, "Vzz_axis": "at 82° to its shortest bond (to C)", "isotope": "14N", "quadrupole_coupling_size_MHz": 3.71, "highest_NQR_line_MHz": 3.22}, "N4": {"Vzz_1e21_V_per_m2": -7.14, "asymmetry": 0.8, "Vzz_axis": "at 89° to the line to its nearest atom, an H", "isotope": "14N", "quadrupole_coupling_size_MHz": 3.53, "highest_NQR_line_MHz": 3.35}, "S": {"Vzz_1e21_V_per_m2": 22.6, "asymmetry": 0.35, "isotope": "33S", "quadrupole_coupling_size_MHz": 38.0, "highest_NQR_line_MHz": 19.4}}}, "structure": {"cell": {"a": 7.826, "b": 8.036, "c": 9.101, "alpha": 110.23, "beta": 102.81, "gamma": 106.92}, "sites": [["C", "2i", 0.0587, 0.261, 0.0534], ["C", "2i", 0.1048, 0.6941, 0.4568], ["C", "2i", 0.1157, 0.7908, 0.3443], ["C", "2i", 0.1958, 1.0063, 0.4219], ["C", "2i", 0.2637, 0.3576, 0.0839], ["C", "2i", 0.2579, 0.8544, 0.0729], ["C", "2i", 0.3956, 0.408, 0.2576], ["C", "2i", 0.3954, 0.5084, 0.7234], ["H", "2i", 0.0272, 0.7426, 0.5372], ["H", "2i", 0.0387, 0.5374, 0.3848], ["H", "2i", 0.1392, 0.0608, 0.3362], ["H", "2i", 0.1669, 0.0614, 0.5371], ["H", "2i", 0.2504, 0.7385, 0.5412], ["H", "2i", 0.3012, 0.2651, 0.987], ["H", "2i", 0.285, 0.4891, 0.0658], ["H", "2i", 0.3036, 0.943, 0.8878], ["H", "2i", 0.3514, 0.0624, 0.4569], ["H", "2i", 0.3012, 0.4609, 0.5956], ["H", "2i", 0.3649, 0.279, 0.2801], ["H", "2i", 0.3658, 0.5124, 0.3519], ["H", "2i", 0.3602, 0.6156, 0.8091], ["H", "2i", 0.3643, 0.3841, 0.7523], ["N", "2i", 0.0147, 0.8102, 0.8546], ["N", "2i", 0.0544, 0.6767, 0.1866], ["N", "2i", 0.0843, 0.768, 0.0834], ["N", "2i", 0.2081, 0.8798, 0.9339], ["S", "2i", 0.4765, 0.9054, 0.2002]], "relaxed_in": "r²SCAN+rVV10", "starting_structure": "a measured one from the Crystallography Open Database"}, "ground_state": {"method": "r²SCAN+rVV10", "program": "dft", "energy_above_hull_meV_per_atom": 195, "magnetic_order": "none"}, "notes_on_the_results": {"notes": ["By Löwdin's projections, N1's p orbital along the axis of Vzz holds 0.98 electrons, and the two across it 1.41 each on average; N2's p orbital along the axis of Vzz holds 0.96 electrons, and the two across it 1.41 each on average; N3's p orbital along the axis of Vzz holds 1.49 electrons, and the two across it 1.14 each on average. These counts move charge from anions to cations, so they compare only between sites with like neighbours, and to about 0.03 electron. In our tests such counts followed large changes of a gradient, but not always those of about 10%.", "Where the asymmetry is near 1, Vzz's sign and axis say little.", "The remaining notes are on the crystal's structure and ground state.", "Its volume ends 10% smaller than in the measured structure from which it began. The calculation leaves out thermal and zero-point expansion."]}, "run_times": {"this_property": ["r²SCAN+rVV10 single point with electric field gradients (54 atoms, 80 k-points): 17 s on 16 vCPUs (AMD EPYC).", "r²SCAN+rVV10 single point (54 atoms, 80 k-points): 28 s on 16 vCPUs (AMD EPYC).", "Together these used 12 vCPU-minutes."]}}